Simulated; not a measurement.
{"title": "Diffusion of H through RuAl, as an interstitial", "series": ["H in intermetallic compounds, between the sites", "Light impurities in RuAl, between the sites"], "method": "Plane-wave PAW DFT in VASP 6.6.1, in a neutral periodic cell of the ideal crystal, of fixed size, with no spin–orbit coupling. The supercells have no spin, though PBEsol tested the guest's main structures for a moment. The learned potentials PET-MAD-S 1.6 and PET-OMat-S 1.0 proposed structures and shaped the optimiser's steps, and give none of the values. r²SCAN relaxed them with quicker settings: a coarse 2×2×2 k-mesh, a smearing of 0.2 eV, a cutoff of 400 eV, and softer PAW datasets, some with fewer semicore shells. Those also gave the guest's force constants, by central differences with the host held still. Its final energies are single points at 500 eV, with the recommended or harder datasets, on a 5×5×5 mesh in the coarse mesh's density (Harris's energy), extrapolated from a smearing of 0.1 eV to none. For those each structure was given any symmetry that it had within 0.1 Å, and stretched to those datasets' lattice, which was relaxed at 800 eV. r²SCAN+rVV10, PBEsol and RPBE gave single points at those structures on the coarse mesh, stretched to each one's own lattice (for r²SCAN+rVV10 only to first order, by the pressure), and take r²SCAN's correction for the mesh and its force constants. Each relaxed its own gases and elements.", "search": "Between them the potentials found 11 forms and tried 88 paths. r²SCAN's runs on those that could matter numbered 6 for single points, 2 for relaxations and 3 for searches for saddles. Each new saddle that converged was followed down to its ends. Twenty random cases were searched again, harder and from another seed but with the same potentials. They gave no path that was over 0.02 eV (1%) lower. The guest may push out a host atom that stays near, but the crystal has no other defect. In a real film, grain boundaries are often much faster than the lattice.", "definitions": "A migration barrier is the highest saddle of the lowest path found on which the guest can travel without end in those directions, over its lowest form. Directions are on the conventional cell's three axes. The diffusivity is a lone interstitial's, from harmonic transition-state theory for each hop found, summed over the crystal's network of them. It counts only the guest's own vibrations, and leaves out the host's, tunnelling, recrossing, expansion, melting and changes of phase. The theory fails where a barrier is under a few kT, and an error of 0.1 eV is 0.75 decades at 400 °C. The activation energy and D₀ are those of the tangent to ln D against 1/kT. The permeability is the interstitials' steady flux times a film's thickness, with 1 bar of each named gas on one side and no guest on the other. It assumes a dilute solution, surfaces in equilibrium with the gases, and that no compound of the guest forms, so under a reactive gas it's only a coefficient, to be scaled down to the guest's real activity. A relaxation volume is the defect's swelling of the crystal at a fixed shape: the rise in the cell's pressure times its volume, over the bulk modulus for an even scaling of the perfect crystal. A free crystal's can differ much where the crystal is anisotropic or its atoms shift under pressure, and a small one even in sign. The strain energy is roughly what the even swelling would release, and hasn't been taken off.", "known_errors": "The main method was set against measurements of hydrogen in compounds: 1 of its activation energies was off by 22% (0.10 eV too high). That had too few cases for a verdict. Any other quantity here is unchecked. In tests, a still finer mesh moved barriers by up to 0.04 eV (3%) in eight cases, harder datasets at 600 eV by up to 0.01 eV (1%) in six, and a self-consistent density by as much in five. The fine mesh's own correction can be 0.2 eV (about 10%), so the path that the coarse one chose may not be quite the lowest. The cell's size wasn't tested. Relaxation volumes come from the coarse mesh, and were up to 12% off for five interstitials, and probably about 20% for copper's vacancy, though one doubtful test gave 50%. A hop that seemed to lie well under the highest had only one single point, which can miss its top.", "host": {"name": "RuAl", "structure": "CsCl type", "space_group": "Pm-3m (221)", "r²SCAN lattice constants, Å": [2.983, 2.983, 2.983], "r²SCAN bulk modulus, under a uniform stretch with no relaxation, GPa": 222, "supercell": "108 sites, about 13 Å or more from their images", "formation energy, eV per atom": {"r²SCAN": -0.72, "r²SCAN+rVV10": -0.71, "PBEsol": -0.63, "RPBE": -0.64}, "r²SCAN mean Bader charges, e": {"Ru": -2.05, "Al": 2.05}}, "traps": "In r²SCAN, the Al vacancy binds this guest by 0.57 eV. That vacancy isn't a plain one: when alone a host atom takes another element's site, and with the guest a host atom takes another element's site. In r²SCAN, the Ru vacancy binds this guest by 0.54 eV. Such traps lower the effective diffusivity, but not the steady permeation by interstitials.", "values": {"migration barrier in all three dimensions, eV": {"static": {"r²SCAN": 0.19, "r²SCAN+rVV10": 0.19, "PBEsol": 0.18, "RPBE": 0.19}, "with zero-point energies": {"r²SCAN": 0.13, "r²SCAN+rVV10": 0.13, "PBEsol": 0.12, "RPBE": 0.13}}, "agreement": "r²SCAN, r²SCAN+rVV10, PBEsol and RPBE put the lowest static barrier from 0.18 to 0.19 eV, a spread of 5% of r²SCAN's value.", "diffusivity": {"log₁₀ D, with D in m²/s": {"100 °C": {"r²SCAN": -8.7, "r²SCAN+rVV10": -8.7, "PBEsol": -8.6, "RPBE": -8.7}, "400 °C": {"r²SCAN": -7.8, "r²SCAN+rVV10": -7.8, "PBEsol": -7.7, "RPBE": -7.8}, "800 °C": {"r²SCAN": -7.3, "r²SCAN+rVV10": -7.3, "PBEsol": -7.3, "RPBE": -7.3}}, "activation energy at 400 °C, eV": {"r²SCAN": 0.15, "r²SCAN+rVV10": 0.15, "PBEsol": 0.15, "RPBE": 0.15}, "log₁₀ D₀ at 400 °C, with D₀ in m²/s": {"r²SCAN": -6.6, "r²SCAN+rVV10": -6.6, "PBEsol": -6.6, "RPBE": -6.6}}, "r²SCAN's diffusivity of deuterium over that of H": {"100 °C": 0.55, "400 °C": 0.65, "800 °C": 0.69}, "log₁₀ of the permeability, in atoms m⁻¹ s⁻¹": {"under H₂": {"100 °C": {"r²SCAN": 12.0, "r²SCAN+rVV10": 12.4, "PBEsol": 13.7, "RPBE": 9.9}, "400 °C": {"r²SCAN": 15.3, "r²SCAN+rVV10": 15.5, "PBEsol": 16.3, "RPBE": 14.1}, "800 °C": {"r²SCAN": 16.8, "r²SCAN+rVV10": 16.9, "PBEsol": 17.4, "RPBE": 16.1}}}}, "the lowest form, in r²SCAN": {"form": "The guest lies 1.63 Å from the nearest site, which is one of Ru.", "guest's nearest atoms' distances, Å": {"Ru": [1.68, 1.68], "Al": [1.83, 1.83]}, "guest's Bader charge, e": -0.52, "guest's Bader volume, Å³": 3.7, "quanta of the guest's vibrations, meV": [132, 134, 227], "relaxation volume, Å³": 3.1, "strain energy of the fixed cell, eV": 0.0, "atoms around the guest (x y z from it, Å)": "Ru 0.66 1.54 0.00; Ru 0.66 -1.54 0.00; Al -0.90 0.00 -1.60; Al -0.90 0.00 1.60; Al 2.15 0.00 -1.51; Al 2.15 0.00 1.51; Ru -2.34 -1.49 0.00; Ru -2.34 1.49 0.00; Ru 0.65 -1.50 2.99; Ru 0.65 1.50 -2.99; Ru 0.65 -1.50 -2.99; Ru 0.65 1.50 2.99; Al -0.86 -2.99 1.50; Al -0.86 2.99 -1.50; Al -0.86 2.99 1.50; Al -0.86 -2.99 -1.50"}, "the highest saddle for travel in all three dimensions, in r²SCAN": {"on a hop in which": "the guest moves 1.2 Å", "form": "The guest lies 1.55 Å from the nearest site, which is one of Al.", "guest's nearest atoms' distances, Å": {"Ru": [1.69, 2.1, 2.1], "Al": [1.77, 1.77]}, "guest's Bader charge, e": -0.57, "guest's Bader volume, Å³": 4.0, "quanta of the guest's vibrations across the path, meV": [168, 203], "relaxation volume, Å³": 2.8, "strain energy of the fixed cell, eV": 0.0, "atoms around the guest (x y z from it, Å)": "Ru 1.20 -1.20 0.00; Al -0.33 0.33 -1.70; Al -0.33 0.33 1.70; Ru -1.76 -1.15 0.00; Ru 1.15 1.76 0.00; Ru -1.78 1.78 0.00; Al -0.30 -2.68 1.50; Al 2.68 0.30 -1.50; Al 2.68 0.30 1.50; Al -0.30 -2.68 -1.50; Ru 1.20 -1.20 3.01; Ru 1.20 -1.20 -3.01"}, "path": {"about": "These hops can be repeated without end, with any steps between forms that differ by under 0.35 Å, which are taken to have no barrier and aren't listed. Energies here are r²SCAN's with the quicker settings, which can be 0.1 eV or more off, over form A, which is the lowest. A form with no energy wasn't fully relaxed in DFT, and its shape may be a learned potential's.", "forms": {"A": {"energy, eV": 0.0, "form": "The guest lies 1.63 Å from the nearest site, which is one of Ru.", "guest's nearest atoms' distances, Å": {"Ru": [1.68, 1.68], "Al": [1.83, 1.83]}}}, "hops": [{"from": "A", "to": "A", "in which": "the guest moves 0.91 Å", "top, eV": 0.06}, {"from": "A", "to": "A", "in which": "the guest moves 1.2 Å", "top, eV": 0.19}]}, "run_times": ["a perfect crystal, relaxed in r²SCAN in VASP, 4 runs (1 to 2 atoms): 42 to 171 s each on 32 vCPUs (AMD EPYC, Intel Xeon).", "a perfect crystal, relaxed in PBEsol in VASP, 3 runs (1 to 2 atoms): 27 to 61 s each on 32 vCPUs (AMD EPYC).", "a perfect crystal, relaxed in RPBE in VASP, 3 runs (1 to 2 atoms): 25 to 104 s each on 32 vCPUs (AMD EPYC).", "a perfect crystal, relaxed in r²SCAN+rVV10 in VASP, 3 runs (1 to 2 atoms): 52 to 169 s each on 32 vCPUs (AMD EPYC, Intel Xeon).", "a reference gas, relaxed in r²SCAN in VASP, with its vibrations (2 atoms): 197 s on 16 vCPUs (AMD EPYC).", "a reference gas, relaxed in PBEsol in VASP, with its vibrations (2 atoms): 195 s on 16 vCPUs (AMD EPYC).", "a reference gas, relaxed in RPBE in VASP, with its vibrations (2 atoms): 90 s on 16 vCPUs (AMD EPYC).", "a reference gas, relaxed in r²SCAN+rVV10 in VASP, with its vibrations (2 atoms): 550 s on 16 vCPUs (AMD EPYC).", "single points in r²SCAN and r²SCAN+rVV10 in VASP, with Bader charges by critic2, and r²SCAN's levels on the fine mesh, 4 runs (108 to 109 atoms): 3,605 to 6,326 s each on 32 vCPUs (AMD EPYC, Intel Xeon).", "a PBEsol single point in VASP, on the coarse mesh, 4 runs (108 to 109 atoms): 552 to 715 s each on 16 vCPUs (AMD EPYC, Intel Xeon).", "a RPBE single point in VASP, on the coarse mesh, 4 runs (108 to 109 atoms): 715 to 1,167 s each on 16 vCPUs (AMD EPYC).", "a search for forms and paths with the learned potential PET-MAD-S 1.6, which only proposes structures (109 atoms): 1,680 s on 8 vCPUs (AMD EPYC).", "a search for forms and paths with the learned potential PET-OMat-S 1.0, which only proposes structures (109 atoms): 901 s on 8 vCPUs (AMD EPYC).", "the choice of the next runs, with any further paths from the learned potential PET-MAD-S 1.6, 5 runs: 2 to 4 s each on 4 vCPUs (AMD EPYC).", "a r²SCAN single point in VASP, to screen a proposed structure, 6 runs (109 atoms): 592 to 1,111 s each on 16 vCPUs (AMD EPYC, Intel Xeon).", "a r²SCAN relaxation in VASP, with the guest's force constants, 2 runs (109 atoms): 1,752 to 2,358 s each on 32 vCPUs (AMD EPYC).", "a r²SCAN search for a saddle in VASP, with the guest's force constants and a descent to its ends, 3 runs (109 atoms): 2,029 to 3,166 s each on 32 vCPUs (AMD EPYC, Intel Xeon).", "PBEsol single points in VASP, with and without spin, 2 runs (109 atoms): 1,005 to 1,229 s each on 16 vCPUs (AMD EPYC)."]}